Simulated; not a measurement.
{"formula": "C9H4ClNO4", "space_group": "P2_1/c", "property": "Bader charges", "method": {"name": "r²SCAN+rVV10, with Bader's analysis of the density", "program": "our DFT code", "known_error": "In our tests on over 100 crystals, our DFT code's and VASP's mean charges of an element differed by 0.01 e in the median, and by about 0.3 e at most, in perchlorates, where our DFT code's match a calculation with all the electrons."}, "notes": ["Sites are numbered by element in the order of the structure's list, and are given only where an element's atoms differ by 0.05 e or more.", "A Bader charge is not an oxidation state: in a salt it's usually smaller, and in an alloy it also counts how the atoms share the space.", "Our own script averages the atoms' charges, and gives any maximum of the density on a bond between two like atoms of a non-metal or metalloid to those atoms.", "The remaining notes are on the crystal's structure and ground state.", "In a crystal of molecules, the gap in r²SCAN+rVV10 was typically 35 to 45% narrower than by G₀W₀ in our tests."], "structure": {"cell": {"a": 8.423, "b": 13.255, "c": 8.255, "beta": 113.17}, "sites": [["C", "4e", 0.009, 0.0627, 0.2124], ["C", "4e", 0.0637, 0.6176, 0.8942], ["C", "4e", 0.0842, 0.1066, 0.7583], ["C", "4e", 0.1096, 0.0165, 0.8494], ["C", "4e", 0.1534, 0.052, 0.3664], ["C", "4e", 0.1843, 0.5393, 0.9599], ["C", "4e", 0.2324, 0.7334, 0.1201], ["C", "4e", 0.3348, 0.5597, 0.1149], ["C", "4e", 0.3567, 0.6531, 0.1893], ["H", "4e", 0.0117, 0.6317, 0.3628], ["H", "4e", 0.174, 0.169, 0.8048], ["H", "4e", 0.2215, 0.0073, 0.9717], ["H", "4e", 0.2461, 0.1128, 0.4144], ["O", "4e", 0.0875, 0.7091, 0.9755], ["O", "4e", 0.2464, 0.6814, 0.6762], ["O", "4e", 0.3495, 0.1723, 0.1646], ["O", "4e", 0.486, 0.7093, 0.4737], ["N", "4e", 0.4903, 0.1798, 0.1555], ["Cl", "4e", 0.4817, 0.0342, 0.7053]], "relaxed_in": "r²SCAN+rVV10", "starting_structure": "a measured one from the Crystallography Open Database"}, "values": {"mean_charges_e": {"C": 0.29, "H": 0.1, "O": -0.82, "N": 0.4, "Cl": -0.12}, "charges_of_unlike_sites_e": {"C1": -0.01, "C2": 0.49, "C3": 0.03, "C4": -0.02, "C5": -0.01, "C6": 0.06, "C7": 1.64, "C8": 0.13, "C9": 0.31, "O1": -1.17, "O2": -1.2, "O3": -0.45, "O4": -0.47}, "mean_basin_volumes_Å3": {"C": 9.3, "H": 6.6, "O": 16.4, "N": 7.0, "Cl": 27.5}}, "ground_state": {"method": "r²SCAN+rVV10", "program": "our DFT code", "energy_above_hull_meV_per_atom": 467, "magnetic_order": "none"}, "notes_on_the_results": {"notes": ["The remaining notes are on the crystal's structure and ground state.", "Its volume ends 7% smaller than in the measured structure from which it began. The calculation leaves out thermal and zero-point expansion."]}, "run_times": {"this_property": ["Our DFT code, r²SCAN+rVV10 single point with Bader charges (76 atoms, 48 k-points): 40 s on 16 vCPUs (Intel Xeon)."]}}